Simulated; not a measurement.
{"formula": "Sc7NCl12", "space_group": "R-3", "property": "orbital make-up of the electronic states", "method": {"name": "r²SCAN, with Löwdin's projections of the states", "program": "our DFT code", "known_error": "In our tests on 61 crystals, our DFT code and VASP agreed within 0.05 eV on a centre and 1 point on a share nine times in ten, but another choice of orbitals often changes a share by 10 to 60% of itself, and typically moves a centre by 0.1 eV, or by 0.3 for an early metal's d and 0.7 for a metal's p."}, "notes": ["Our DFT code projects the states on free atoms' orbitals, made orthogonal by Löwdin's method, and our own script averages over energy, so counts and shares are approximate.", "A shell's centre is the mean energy of the middle 80% of its filled states, over all its element's atoms, and its marks are the means around their 10% and 90% points. Its count includes its share of the bonds, so a formally empty shell has one too.", "What a shell has below the lowest energy that is counted, as in the 2s bands of N, O and F, is left out, so its count can be short.", "Energies are from the Fermi level, and states are counted down to −12 eV. A shell may have gaps between its marks, so its centre is a mean and needn't be a level. Weight in a distant band can pull a mark far out, and the centre too.", "Densities of states are of both spins, and are converged to about 5%, except beside narrow peaks and in dips. Those at the Fermi level are averaged over about 0.1 eV, so beside a steep edge they take in its tail.", "The rest of the states lies in shells that aren't named, such as most elements' outer s, or in no orbital, as between the atoms. Most metals' empty p shells aren't projected on, so their neighbours' counts and shares take in part of that weight.", "The d shell of Sc is wide enough to take in part of the neighbours' states, so its weight in the filled states and at the Fermi level can be too high.", "The remaining notes are on the crystal's structure and ground state.", "Without a U, r²SCAN can turn an insulating oxide or halide with moments into a metal.", "r²SCAN can give a metal moments that are too large, or that the real one lacks, and can choose the wrong order."], "caution": "Some of these results are doubtful; see the notes after them.", "structure": {"cell": {"a": 12.966, "c": 8.782}, "sites": [["Sc", "3a", 0, 0, 0], ["Sc", "18f", 0.0432, 0.1581, 0.3574], ["N", "3b", 0, 0, 0.5], ["Cl", "18f", 0.0242, 0.5859, 0.1625], ["Cl", "18f", 0.0499, 0.1786, 0.8313]], "relaxed_in": "r²SCAN", "starting_structure": "a calculated one from the Materials Project"}, "values": {"filled_shells": {"Sc 3d": {"electrons_per_atom": 1.7, "centre_eV": -3.09, "lower_mark_eV": -6.7, "upper_mark_eV": -0.1}, "N 2p": {"electrons_per_atom": 4.2, "centre_eV": -4.67, "lower_mark_eV": -5.5, "upper_mark_eV": -4.5}, "Cl 3p": {"electrons_per_atom": 5.4, "centre_eV": -5.81, "lower_mark_eV": -7.0, "upper_mark_eV": -4.6}}, "states_at_the_fermi_level_per_eV_per_atom": 0.16, "mean_states_per_eV_per_atom_in_ranges_from_the_fermi_level": {"−1.5 to 0 eV": 0.2, "−0.3 to 0 eV": 0.68, "0 to 0.3 eV": 0.086, "0 to 1.5 eV": 0.31}, "shares_at_the_fermi_level_percent": {"Sc 3d": 91, "Cl 3p": 5, "the rest": 3}, "states_at_the_fermi_level_per_eV_per_atom_of_its_element": {"Sc 3d": 0.42, "N 2p": 0.002, "Cl 3p": 0.015}}, "ground_state": {"method": "r²SCAN", "program": "our DFT code", "energy_above_hull_meV_per_atom": 0, "magnetic_order": "ferrimagnetic"}, "notes_on_the_results": {"notes": ["Averaged over about 0.1 eV, the curve that gives the ranges' means has 0.277 at its own Fermi level, so the figures at the Fermi level depend much on how the states are smeared and sampled.", "Within 1.5 eV of the Fermi level the density of states, per eV and atom and averaged over about 0.1 eV, is highest (0.98) at the upper end of that range. Unaveraged, it is under 0.002, as in a gap or a very light band, from about −4.15 to −0.60 eV."]}, "run_times": {"this_property": ["Our DFT code, r²SCAN single point with density of states (20 atoms, 5×5×5 k-mesh, 10×10×10 k-mesh for the density of states, spin-polarised): 1.9 min on 16 vCPUs (AMD EPYC)."]}}